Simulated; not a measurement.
{"formula": "CdZnS2", "space_group": "P-4m2", "property": "infrared spectrum", "method": {"name": "r²SCAN, from the harmonic vibrations at Γ and the Born charges", "program": "dft", "known_error": "In our tests of r²SCAN on 200 measured infrared and Raman lines of 41 crystals, half of the frequencies were within 1.6% and nine in ten within 7%, soft ones worst, but no intensity was compared with a measurement."}, "notes": ["By symmetry, the optical modes are A1, seen in Raman spectra alone; and 2B2 + 3E, seen in both Raman and infrared spectra.", "Only a few kinds of bond are examined in naming a mode's motion, so it may also stretch others.", "The lines are at their harmonic, transverse frequencies. Stability away from Γ wasn't calculated. Intensities are areas, averaged over directions and for a mole of the formula as it's written. A relative one has the largest as 100, and is null where symmetry forbids the line. Brackets give the direction of the field that is absorbed. Only the main shares of the kinetic energy are given.", "The remaining notes are on the crystal's structure and ground state.", "The gap in r²SCAN is typically 20 to 30% too narrow, by our tests."], "values": {"infrared_active_lines": 5, "strongest_line_cm-1": 244, "its_intensity_km_per_mol": 711, "total_intensity_km_per_mol": 1116, "highest_polar_longitudinal_frequency_cm-1": 320, "lines": [{"frequency_cm-1": 70, "symmetry": "E (⊥ c)", "relative_intensity": 0, "raman_active": true, "kinetic_energy": "Zn 46%, Cd 39%, S 15%"}, {"frequency_cm-1": 180, "symmetry": "B2 (∥ c)", "relative_intensity": 0, "raman_active": true, "kinetic_energy": "Zn 51%, Cd 46%"}, {"frequency_cm-1": 244, "symmetry": "E (⊥ c)", "relative_intensity": 100, "raman_active": true, "kinetic_energy": "S 73%, Zn 15%"}, {"frequency_cm-1": 255, "symmetry": "B2 (∥ c)", "relative_intensity": 51, "raman_active": true, "kinetic_energy": "S 71%, Zn 22%", "motion": "stretches Zn–S"}, {"frequency_cm-1": 286, "symmetry": "E (⊥ c)", "relative_intensity": 5, "raman_active": true, "kinetic_energy": "S 85%", "motion": "stretches Zn–S"}, {"frequency_cm-1": 308, "symmetry": "A1", "relative_intensity": null, "raman_active": true, "kinetic_energy": "S 100%"}]}, "structure": {"cell": {"a": 3.955, "c": 5.705}, "sites": [["Cd", "1a", 0, 0, 0], ["Zn", "1c", 0.5, 0.5, 0.5], ["S", "2g", 0, 0.5, 0.276]], "relaxed_in": "r²SCAN", "starting_structure": "a calculated one from the Materials Project"}, "ground_state": {"method": "r²SCAN", "program": "dft", "energy_above_hull_meV_per_atom": 20, "magnetic_order": "none"}, "notes_on_the_results": {"notes": ["The Born charges, as means over directions and each element's atoms, are 2.15 for Cd, 2.05 for Zn and −2.10 for S.", "The remaining notes are on the crystal's structure and ground state.", "Another structure of this formula, one built by analogy in space group I-42d, lies 12 meV per atom below the crystal."]}, "run_times": {"this_property": ["r²SCAN DFPT Γ-point phonons, permittivity and Born charges with their ground state (4 atoms, 150 k-points, further k-points of its own for the field's response): 46 s on 4 vCPUs (AMD EPYC)."]}}